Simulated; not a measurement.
{"formula": "Rb6ScS4", "space_group": "P6_3mc", "property": "band gap", "method": {"name": "HSE06, without phonons or spin–orbit coupling", "program": "dft", "known_error": "In our tests HSE06 closed several narrow gaps, of up to 0.3 eV, and an optical one of 0.75 eV. A zero can also be false where the real crystal has a lower symmetry."}, "notes": ["The calculation keeps the crystal's symmetry, so it could miss a gap that needs orbitals or charges to order, or atoms to pair."], "caution": "The crystal's structure or ground state is in some doubt; see the notes after the results.", "structure": {"cell": {"a": 10.568, "c": 7.891}, "sites": [["Rb", "6c", 0.1349, 0.8651, 0], ["Rb", "6c", 0.4693, 0.5307, 0.3069], ["Sc", "2b", "1/3", "2/3", 0.7062], ["S", "2b", "1/3", "2/3", 0.0179], ["S", "6c", 0.207, 0.793, 0.6036]], "relaxed_in": "r²SCAN+rVV10", "starting_structure": "a guess, made by putting other elements into another crystal's structure, and relaxing or resizing it with learned potentials"}, "values": {"band_gap_eV": 0.0}, "ground_state": {"method": "r²SCAN+rVV10", "program": "dft", "energy_above_hull_meV_per_atom": 0, "band_gap_eV": 0.0, "magnetic_order": "none"}, "notes_on_the_results": {"notes": ["The valence and conduction bands overlap, by at least 0.10 eV.", "The remaining notes are on the crystal's structure and ground state.", "The ground state's bands, in r²SCAN+rVV10, touch or overlap only slightly, and that functional can close a real gap."]}, "run_times": {"this_property": ["HSE06 single point with band energies (22 atoms, 3×3×3 k-mesh, bands at 5 k-points): 2.0 min on 32 vCPUs (Intel Xeon)."]}}